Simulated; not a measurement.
{"formula": "NaBH4", "space_group": "P4_2/nmc", "property": "point defect", "of": {"defect": "interstitial Cu"}, "method": {"name": "r²SCAN supercell at one k-point, searched from several starting structures in PBEsol, corrected for its size, and set against HSE06's band edges", "program": "VASP 6.6.1, with our DFT code for the band edges and the permittivity, and pydefect 0.10.1 for the correction", "known_error": "Twenty-nine levels of Ti to Cu, nearly all in tetrahedral semiconductors, were 0.2 eV from measured ones on average, but both in gaps of over 3.5 eV were 0.8 too high; formation energies were 0.5 eV off for Schottky and Frenkel pairs, nearly all in halides, and a like calculation of neutral oxygen vacancies was 0.8 eV off."}, "notes": ["Charges from +3 to −1 were calculated, in a supercell of 96 atoms whose images lie 10.4 Å apart. There, at one mean-value k-point, away from Γ, VASP relaxed twelve defect structures with PBEsol, and then, with r²SCAN, the best at each charge that the defect held. A relaxation stops, often at its first step in the second functional, once it is predicted to gain under 4 meV more in the first or 8 meV in the second, and that gain is counted. One that runs out of steps may have up to 50 meV left. The size correction (after Kumagai and Oba) uses a static permittivity of 4.9 to 7.6 by axis.", "Where Cu has a partly filled d or f shell, its levels are less sure, since r²SCAN misplaces such a shell.", "The remaining notes are on the crystal's structure and ground state.", "The gap in r²SCAN is typically 20 to 30% too narrow, by our tests."], "caution": "The crystal's structure or ground state is in some doubt; see the notes after the results.", "structure": {"origin_choice": 2, "cell": {"a": 4.294, "c": 5.803}, "sites": [["Na", "2a", 0.75, 0.25, 0.75], ["B", "2b", 0.75, 0.25, 0.25], ["H", "8g", 0.25, 0.5175, 0.6295]], "relaxed_in": "r²SCAN", "starting_structure": "a calculated one from the Materials Project"}, "values": {"host_band_gap_eV": 7.62, "stable_charges": [3, 2, 1, -1], "further_charges_may_be_stable": true, "transition_levels": [{"charges": "+3/+2", "above_valence_band_eV": 0.72, "below_conduction_band_eV": 6.89}, {"charges": "+2/+1", "above_valence_band_eV": 0.94, "below_conduction_band_eV": 6.68}, {"charges": "+1/-1", "above_valence_band_eV": 6.06, "below_conduction_band_eV": 1.56}], "formation_energy_with_fermi_level_at_valence_band_top_eV": {"+3": -3.77, "+2": -3.04, "+1": -2.11, "0": 4.08, "-1": 10.0}, "formation_energy_with_fermi_level_in_mid_gap_eV": 1.7, "growth_for_these_energies": {"favours_the_defect": "most", "chemical_potentials_from_elements_at_0_K_eV": {"Cu": 0.0}, "in_equilibrium_with": ["elemental Cu"]}, "unpaired_electrons": {"+3": 0, "+2": 1, "+1": 0, "-1": 0}, "capture_of_a_carrier": {"charge_before": -1, "captures": "hole", "zero_phonon_line_eV": 5.92, "relaxation_energy_eV": 1.37, "mean_phonon_energy_meV": 70, "huang_rhys_factor": 19.6, "classical_barrier_to_nonradiative_capture_eV": 3.77, "emission_peak_if_radiative_eV": 4.55, "emission_width_at_300_K_eV": 0.78}}, "ground_state": {"method": "r²SCAN", "program": "our DFT code", "energy_above_hull_meV_per_atom": 0, "magnetic_order": "none"}, "notes_on_the_results": {"notes": ["Aligned by the mean electrostatic potential, HSE06's valence-band top lies 0.55 eV below r²SCAN's, and its conduction-band bottom 0.25 eV above r²SCAN's, whose gap is 6.82 eV with the supercell's settings. Unless it is said below, a deep level stays put while those edges move, so its depth changes by that edge's shift.", "The level (+1/−1) takes more than one electron at once (negative U), and there the charge 0 lies 0.14 eV higher.", "At a charge of +1, it has 5 H at 1.68 to 1.87 Å, and 2 H atoms have moved 0.8 to 1.0 Å off their sites. At a charge of +2, with one unpaired electron and 55% of the atoms' spin on one Cu, it has 6 H at 1.70 to 2.02 Å, and one Na atom has moved 1.1 Å away from it. At a charge of +3, it has 6 H at 1.71 to 2.08 Å, and 3 H atoms have moved 1.7 to 2.1 Å off their sites. At a charge of −1, it has 3 H at 2.16 to 2.42 Å and 2 Na at 2.62 Å, and 4 H atoms have moved 0.7 to 0.8 Å away from it.", "At a charge of −1 the defect can capture a hole from the valence-band top, which frees 5.92 eV. The atoms then move, by 3.7 amu^½ Å in mass-weighted distance, and give 1.37 eV to phonons, so the emission peaks at 4.55 eV. Of that relaxation, 0.52 eV is the correction for the cell's size, mostly for the ions' polarisation beyond it. The motion and its forces are only those within the cell. By the forces that set off that motion, the phonons' mean energy is 70 meV, and so the Huang–Rhys factor is 20. That makes the band 0.73 eV wide at half its height in the cold, and 0.78 eV at 300 K. The two states' parabolas cross 3.8 eV up, which is the classical barrier to capture without light. Any error in HSE06's gap passes into these energies. This capture is at the level (0/−1), 5.92 eV above the valence-band top and 1.70 eV below the conduction-band bottom. That isn't among the levels above, since the state at a charge of 0 misses being stable by 0.14 eV where it comes nearest. In that state, with one unpaired electron and 47% of the atoms' spin on one Cu, it has 3 H at 1.85 to 1.92 Å. Stiff modes rule the phonons' mean energy, so the Huang–Rhys factor is a lower bound. This isn't the light of a transition within Cu's own d or f shells, which wasn't calculated. The hole is taken from its band's edge, though by this method it first traps itself in this crystal, by 1.46 eV, which would lower the zero-phonon line by as much. In our tests in GaN, this method's emission peaks were 0.15 to 0.9 eV too low.", "With the Fermi level less than 2.11 eV above the valence-band top its energy is below zero, so it would form until it had pushed the Fermi level back.", "The size correction reaches 3.1 eV, so the energy at a charge of +3 and +2 is less sure. By this method, the last hole at a charge of +3 and +2 is bound hardly more deeply, if at all, than one that traps itself in the perfect crystal, which gains 1.46 eV with its self-interaction avoided. So it may belong or pass to the host, and those charges may not be stable. The charge +2 is stable by only 0.10 eV, which is within this method's error, so it may not be stable at all. No charge more positive than +3 was calculated, though it may reach one, so a level may be missing, and the formation energy too high. Each charge's spin was chosen at a k-point that splits degenerate levels, and in PBEsol unless another came close there, so a higher one may be the true one. Only its likeliest places were calculated, so a lower one may have been missed. Only the nearest neighbours are listed, so longer bonds may be left out. HSE06 often makes so wide a gap too narrow, by a few tenths of an eV or, in the widest, by over 2 eV, so levels may lie further from one edge or both than is given, and one just inside the true gap may be missed. The edges' error also passes into the formation energies of charged states, and of those with a shallow or localised carrier.", "The remaining notes are on the crystal's structure and ground state.", "The crystal's relaxation began in space group P-42_1c with 12 atoms in the primitive cell, and ended within 0.03 Å of the higher symmetry of space group P4_2/nmc."]}, "run_times": {"this_property": ["Our DFT code, r²SCAN single point, 2 runs (12 atoms): 4 s (96 k-points) and 6 s (360 k-points) on 4 vCPUs (Intel Xeon).", "Our DFT code, HSE06 single point with band energies (12 atoms, 54 k-points, bands at 4 k-points): 17 s on 16 vCPUs (AMD EPYC).", "Our DFT code, r²SCAN single point with band energies (12 atoms, 245 k-points, bands at 4 k-points): 5 s on 4 vCPUs (Intel Xeon).", "Our DFT code, r²SCAN DFPT Γ-point phonons, permittivity and Born charges with their ground state (12 atoms, 96 k-points, further k-points of its own for the field's response): 15 s on 16 vCPUs (AMD EPYC).", "pydefect, finite-size charge corrections, 16 runs: 2 to 4 s each on 4 vCPUs (AMD EPYC), summing to 44 s.", "Its runs, timed or not, include those on the perfect crystal, and any on an element, but not those behind its hull of competing phases."]}}